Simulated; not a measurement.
{"property": "capture of carriers at a defect's level", "host": "α-quartz SiO₂", "formula": "SiO2", "space_group": "P3_221", "defect": "Fe on a site of Si", "symbol": "Fe_Si", "level": "(-1/-2)", "series": ["Capture at the levels of Fe_Si in α-quartz SiO₂", "Capture at the (-1/-2) level of Fe_Si in α-quartz SiO₂, alone and with a neighbouring defect", "Capture at the (-1/-2) level of defects on a site of Si in α-quartz SiO₂", "Capture at the (-1/-2) level of Fe on a cation's site, in several hosts"], "method": "Every value is calculated by DFT, and not measured, in our plane-wave PAW DFT code. Each is under its method's name: the screened hybrid HSE06; DD-r²SCAN, which is r²SCAN with a share of 1/ε∞ = 0.417 of unscreened exact exchange; the middle-range hybrid HISS; or plain r²SCAN, whose gap is too narrow. The cell has 144 sites, on r²SCAN's lattice, with one mean-value k-point and smooth cutoffs centred on 510 eV (HSE06 and HISS) and 540 eV (DD-r²SCAN and r²SCAN). Each charge's start came from a search of many sites, shapes and spins in r²SCAN and HSE06. HSE06 relaxed those starts. To find two states that a downhill path joins, one charge's structure is then given the other charge and relaxed. Each method relaxed both states at those spins, and followed each along the line through the minima, with closed shells kept unpolarised. Lower electronic states were searched for at both minima's structures, and not at the other points. The points take a looser SCF tolerance than the default, which moved a test's energy by under 0.2 meV. Where the carrier leaves its orbital on the defect, the difference of the two curves is extended as a straight line. Levels have Kumagai and Oba's correction (Phys. Rev. B 89, 195205), and count from that method's own band edges. The ions beyond the cell are added, as a second vibration that a point charge displaces, to the relaxation energies, Huang–Rhys factors, light, barriers and cross-sections. Cross-sections follow Alkauskas, Yan and Van de Walle (Phys. Rev. B 90, 075202), on each method's anharmonic curves. All take HSE06's electron–phonon coupling with the bands within 26 meV of the edge, uncorrected for the cell's charge, and a point charge's Sommerfeld factor at HSE06's harmonic mean mass. That analysis is by our own code. There is no spin–orbit coupling, dispersion term, vibrational entropy or narrowing of the gap by vibrations.", "lab_check": {"result": "This kind missed most of the marks that were set before it was compared with measurements. Only its levels passed. The figures are HSE06's, mostly for Si, Ge and GaN, and no gate oxide or silicon nitride was checked.", "levels": "Passed in HSE06 and DD-r²SCAN, and missed in the other two. 55 of 57 were found, and missed by 0.13 eV on average (10% of the gap), and by up to 0.67. DD-r²SCAN's missed by 0.13, HISS's by 0.18 and r²SCAN's by 0.28. Differences within a host missed by 0.14 eV, which is 90% of their mean size, though those over 0.2 eV had the right sign in 93% of pairs. The only three in oxides (Ga₂O₃ and ZnO) were all about 0.4 eV too shallow (34 to 71% of their depth). HSE06's gaps of GaN and AlN are 8% too narrow, and the other hybrids' 5 to 16% too wide. Oxides' gaps may be further off.", "relaxation_energies": "Missed. 20 were too large by 0.17 eV on average (53% of the measured mean), as an offset and not a factor, and the other hybrids' were larger still. In GaN about 0.07 eV of that comes from how the measured ones are defined. Changes within a host were good to 28%, and those over 0.1 eV had the right sign in 96% of pairs. Ten phonon energies were 37% too low, largely as they leave out the ions beyond the cell.", "light": "Missed. All 16 energies were too low, by 0.45 eV on average (17%; DD-r²SCAN's missed by 12% and HISS's by 11%) and by up to 1.3 in ZnO, though changes over 0.2 eV within a host all had the right sign. Ten widths in GaN were within 11% on average, but their order was unreliable.", "cross_sections": "Missed badly. 30 of 44 got a value. The 16 that release under three times their relaxation energy were off by a median factor of 10, and by up to 10⁵. The other 14 were off by a median factor of about 6,000, and by up to 10¹⁰ or more, nearly all too low, as were all 7 at attractive centres.", "barriers": "Missed. The cross-sections' own had a value for only 11, which missed by 0.02 eV on average, or as much as their size. Of the 16 classical barriers on the curves, 8 were under 0.1 eV, and the rest were 0.12 to 2.3 eV. So a high barrier or a small cross-section here doesn't show that the real capture is slow."}, "known_error": "A random sample, of 69 levels of 25 defects, was repeated in HSE06 in a cell about twice as large, at one k-point. In gaps over 2 eV the levels moved by 0.3% of the gap on average, the relaxation energies by 1.5% of their mean and the barriers by 5% of theirs. In narrower gaps those were 1.3%, 7% and 27%, the last mostly in a few cases. Cross-sections typically moved under twofold, but at worst by over 10⁵ (in Ge). By the later, fuller set of those repeats, about one in nine distances between the minima, and one in seven Huang–Rhys factors, moved by 10% or more. Searching 26 crossings in all coordinates changed their barriers by about 20% of their mean, and lowered 5 by over 0.1 eV. In a small cell, VASP's HSE06 repeated 172 sums of the two relaxation energies to 0.3% of their mean in the wider gaps, and to 0.5% in the narrower. In one more it ended in another electronic state, and was 55% higher. A barrier that rests on an extended curve is rough. Searching 47 defects again, with three times the random moves, found a state that was over 0.1 eV lower at 5 of their 154 stable charges (3%), all in oxides.", "definitions": "Q is the mass-weighted distance along the straight line from the higher charge's minimum (x = 0) to the lower's (x = 1). A charge's relaxation energy is its energy at the other's structure above its own minimum. Its phonon energy is from the cell's curvature along Q about that minimum, and its Huang–Rhys factor counts the phonons in its relaxation. A barrier on the curves is the least classical energy at which the two states meet, with the carrier at its band's edge. Tunnelling or a crossing off the line can make a real activation energy far lower, and a repulsive centre's field adds to it. Marcus's is (released − λ)²/4λ, for the mean relaxation energy λ, where the two are within twofold. A capture is inverted if it releases more than the final charge's relaxation energy. Light's energies are vertical ones, between the level and that band's edge. They're given where they lie in the gap and both charges keep the carrier on the defect, and don't show that it glows. A width is at half height, for a Gaussian. It takes one vibration along the line for all those in the cell, and so is narrower than they would give wherever soft and stiff ones both take part. A cross-section is for direct capture by many phonons alone, into one final structure, and is the coefficient over √(3kT/m), with the density-of-states mass. It leaves out capture through excited or hydrogen-like states, other vibrations, Auger capture and light, so a real one can be far larger. The carrier is taken to be in its band, though many oxides trap holes by themselves. A host's atom between the sites, with an empty site beside it, has sometimes just swung aside by about 1 Å, with its bonds whole. A small v is a vacancy.", "notes_with_values_in_HSE06_unless_they_name_another_method": ["Some of these results are doubtful; see the notes after them."], "band_gap_eV": {"HSE06": 7.82, "DD-r²SCAN": 10.58, "HISS": 8.97, "r²SCAN": 6.61}, "level_above_valence_band_eV": {"HSE06": 7.04, "DD-r²SCAN": 8.95, "HISS": 7.51, "r²SCAN": 6.46}, "distance_between_the_minima_u½Å": {"HSE06": 2.23, "DD-r²SCAN": 2.35, "HISS": 2.29, "r²SCAN": 2.56}, "longest_move_of_an_atom_Å": {"HSE06": 0.19, "DD-r²SCAN": 0.2, "HISS": 0.2, "r²SCAN": 0.21}, "part_of_each_relaxation_energy_from_ions_beyond_the_cell_eV": 0.33, "states": [{"charge": -1, "net_spin_μB": 5, "structure_in_HSE06": "One Fe lies on a 4-fold site of Si, with 4 O at 1.83 to 1.84 Å.", "relaxation_energy_eV": {"HSE06": 1.22, "DD-r²SCAN": 1.32, "HISS": 1.29, "r²SCAN": 1.18}, "phonon_energy_meV": {"HSE06": 40, "DD-r²SCAN": 40, "HISS": 41, "r²SCAN": 34}, "Huang_Rhys_factor": {"HSE06": 25.0, "DD-r²SCAN": 27.0, "HISS": 26.0, "r²SCAN": 28.0}}, {"charge": -2, "net_spin_μB": 4, "structure_in_HSE06": "One Fe lies on a 4-fold site of Si, with 4 O at 1.95 Å.", "relaxation_energy_eV": {"HSE06": 1.16, "DD-r²SCAN": 1.25, "HISS": 1.23, "r²SCAN": 0.98}, "phonon_energy_meV": {"HSE06": 36, "DD-r²SCAN": 36, "HISS": 37, "r²SCAN": 31}, "Huang_Rhys_factor": {"HSE06": 26.0, "DD-r²SCAN": 28.0, "HISS": 27.0, "r²SCAN": 24.0}}], "electron_capture": {"reaction": "Fe_Si(-1) + e⁻ → Fe_Si(-2)", "centre": "repulsive", "energy_released_eV": {"HSE06": 0.79, "DD-r²SCAN": 1.64, "HISS": 1.46, "r²SCAN": 0.15}, "barrier_on_the_curves_eV": {"HSE06": 0.03, "DD-r²SCAN": 0.03, "HISS": 0.01}, "Marcus's_barrier_eV": {"HSE06": 0.03, "DD-r²SCAN": 0.02, "HISS": 0.01, "r²SCAN": 0.2}, "emitted_light_eV": {"DD-r²SCAN": 0.38, "HISS": 0.24}, "absorbed_light_that_frees_the_carrier_eV": {"HSE06": 2.0, "DD-r²SCAN": 2.96, "HISS": 2.76, "r²SCAN": 1.33}, "doubts_on_the_cross_section": "With the coupling at Fe_Si(-1) instead, HSE06 gives 7.2e-23 cm². A point charge overstates the repulsion of so heavy or weakly screened a carrier.", "direct_multiphonon_cross_section_at_300_K_cm²": {"HSE06": 1.1e-21, "DD-r²SCAN": 1.6e-21, "HISS": 2.3e-21, "r²SCAN": 2.3e-24}, "its_range_among_the_hybrids_in_decades": 0.3, "in_HSE06": {"coupling_eV_per_u½Å": 0.0034, "coupling_taken_at": "Fe_Si(-2)", "Sommerfeld_factor_at_300_K": 3.5e-05, "coefficient_at_300_K_cm³_per_s": 1.8e-14, "cross_section_cm²": {"150 K": 4.7e-23, "450 K": 4.5e-21}, "its_activation_energy_near_300_K_eV": 0.1}}, "hole_capture": {"reaction": "Fe_Si(-2) + h⁺ → Fe_Si(-1)", "centre": "attractive", "energy_released_eV": {"HSE06": 7.04, "DD-r²SCAN": 8.95, "HISS": 7.51, "r²SCAN": 6.46}, "barrier_on_the_curves_eV": {"HSE06": "over 2.5", "DD-r²SCAN": "over 2.5", "HISS": "over 2.5", "r²SCAN": "over 2.5"}, "Marcus's_barrier_eV": {"HSE06": "over 2.5", "DD-r²SCAN": "over 2.5", "HISS": "over 2.5", "r²SCAN": "over 2.5"}, "emitted_light_eV": {"HSE06": 5.82, "DD-r²SCAN": 7.62, "HISS": 6.22, "r²SCAN": 5.28}, "its_width_at_0_K_eV": {"HSE06": 0.64, "DD-r²SCAN": 0.66, "HISS": 0.66, "r²SCAN": 0.62}, "absorbed_light_that_frees_the_carrier_eV": {"DD-r²SCAN": 10.2, "HISS": 8.74}, "doubts_on_the_cross_section": "In HSE06 the capture releases over three times its relaxation energy, where one vibration gives far too little, and other routes usually take over. The coupling is that of one of several orbitals of nearly the same energy, so the carrier's own may differ. An attractive centre often captures much faster through its hydrogen-like states.", "direct_multiphonon_cross_section_at_300_K_cm²": {"HSE06": "under 1e-24", "DD-r²SCAN": "under 1e-24", "HISS": "under 1e-24", "r²SCAN": "under 1e-24"}, "in_HSE06": {"coupling_eV_per_u½Å": 0.017, "coupling_taken_at": "Fe_Si(-1)", "Sommerfeld_factor_at_300_K": 130.0}}, "agreement_between_methods": {"the_level_lies": {"in the gap's upper half": "HSE06, DD-r²SCAN, HISS and r²SCAN"}, "the_lower_barrier_on_the_curves_is": {"the electron's": "HSE06, DD-r²SCAN, HISS and r²SCAN"}, "the_electron's_capture_is": {"not inverted": "HSE06 and r²SCAN", "inverted": "DD-r²SCAN and HISS"}, "the_hole's_capture_is": {"inverted": "HSE06, DD-r²SCAN, HISS and r²SCAN"}, "range_of_λ_among_the_hybrids_as_percent_of_its_mean": 8}, "atoms_in_HSE06": {"orbital_that_takes_the_carrier": "By Löwdin's projections at x = 0.5 and one k-point, which can make like atoms differ, it has 90% on Fe1 (mostly d), and 0% on the half of the atoms that is furthest from the defect.", "bonds_and_near_distances_that_change_most_Å_from_-1_to_-2": ["O2–Fe1 1.834 → 1.949", "O1–Fe1 1.833 → 1.948", "O3–Fe1 1.840 → 1.951", "O4–Fe1 1.841 → 1.951", "Si2–O1 1.576 → 1.551", "Si1–O2 1.576 → 1.552"], "columns": "atom | place at x = 0, in Å from the defect's middle | move to x = 1, in Å | moments at x = 0 and 1, in μB | Bader charges likewise", "nearest_atoms": ["Fe1 | 0.00 0.00 0.00 | -0.02 0.00 0.00 | 4.19 3.64 | 1.95 1.46", "O1 | -1.05 1.36 0.63 | -0.17 0.05 -0.04 | 0.17 0.07 | -1.51 -1.58", "O2 | -1.08 -1.35 -0.61 | -0.17 -0.05 0.05 | 0.17 0.07 | -1.51 -1.58", "O3 | 1.09 -0.59 1.36 | 0.10 0.08 0.08 | 0.17 0.07 | -1.51 -1.58", "O4 | 1.08 0.57 -1.37 | 0.10 -0.08 -0.08 | 0.17 0.07 | -1.51 -1.58", "Si1 | -0.96 -2.37 -1.81 | -0.06 0.02 0.04 | 0.02 0.01 | 3.33 3.32", "Si2 | -0.95 2.38 1.83 | -0.04 -0.01 -0.04 | 0.02 0.01 | 3.33 3.32"]}, "curves_in_HSE06": {"columns": "x | Q in u½Å | the cell's energy in eV above its own minimum, of Fe_Si(-1) | of Fe_Si(-2). Brackets mark a point that the curve leaves out, as one charge's electrons are changing their state there or before it, and a dash one that wasn't obtained.", "points": ["-1.56 | -3.49 | 2.608 | –", "-1.16 | -2.59 | 1.409 | –", "-0.78 | -1.73 | 0.610 | –", "-0.39 | -0.86 | 0.148 | (1.597)", "0.00 | 0.00 | 0.000 | 0.827", "0.25 | 0.56 | 0.059 | 0.459", "0.50 | 1.11 | 0.231 | 0.201", "0.75 | 1.67 | 0.509 | 0.049", "1.00 | 2.23 | 0.887 | 0.000", "1.42 | 3.16 | 1.724 | 0.133", "1.89 | 4.22 | 2.950 | 0.589", "2.39 | 5.32 | 4.519 | 1.389", "2.92 | 6.52 | 6.487 | 2.589"]}, "host_crystal": {"primitive_cell_Å": ["4.9192 0.0000 0.0000", "-2.4596 4.2602 0.0000", "0.0000 0.0000 5.4160"], "supercell_matrix": [[-2, 1, 0], [-2, -3, 0], [2, 1, 2]], "nearest_image_Å": 13, "means_over_directions_in_r²SCAN": {"optical_permittivity": 2.4, "static_permittivity": 4.5, "mean_longitudinal_optical_phonon_meV": 124}, "masses_of_one_band_and_valley_in_HSE06": {"electron": {"density_of_states": 0.49, "harmonic_mean": 0.49}, "hole": {"density_of_states": 4.2, "harmonic_mean": 3.0}}}, "notes_on_the_results": {"notes_with_values_in_HSE06_unless_they_name_another_method": ["A level that involves a strongly relaxed state can depend on the cell. "]}, "run_times": ["HSE06 relaxation and search for lower electronic states in our DFT code, 3 runs (144 atoms): 23 to 30 s each on one H100.", "HSE06 in our DFT code: both charges' relaxations, the points of both curves, and the searches for lower electronic states (144 atoms): 178 s on one H100.", "HSE06 relaxation of the perfect supercell, and band edges in the primitive cell, in our DFT code (144 atoms): 15 s on one H200.", "HSE06 electron–phonon couplings with the band edges in our DFT code (144 atoms): 147 s on one H100.", "DD-r²SCAN in our DFT code: both charges' relaxations, the points of both curves, and the searches for lower electronic states (144 atoms): 293 s on one H100.", "DD-r²SCAN relaxation of the perfect supercell, and band edges in the primitive cell, in our DFT code (144 atoms): 14 s on one H200.", "HISS in our DFT code: both charges' relaxations, the points of both curves, and the searches for lower electronic states (144 atoms): 232 s on one H100.", "HISS relaxation of the perfect supercell, and band edges in the primitive cell, in our DFT code (144 atoms): 24 s on one H200.", "r²SCAN in our DFT code: both charges' relaxations, the points of both curves, and the searches for lower electronic states (144 atoms): 725 s on 32 vCPUs (AMD EPYC 9755).", "r²SCAN relaxation of the perfect supercell, and band edges in the primitive cell, in our DFT code (144 atoms): 10 s on 32 vCPUs (AMD EPYC)."]}